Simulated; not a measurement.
{"formula": "Mg2Ir2Si", "space_group": "Immm", "property": "Bader charges", "method": {"name": "r²SCAN, with Bader's analysis of the density", "program": "our DFT code", "known_error": "In our tests on over 100 crystals, our DFT code's and VASP's mean charges of an element differed by 0.01 e in the median, and by about 0.3 e at most, in perchlorates, where our DFT code's match a calculation with all the electrons."}, "notes": ["A Bader charge is not an oxidation state: in a salt it's usually smaller, and in an alloy it also counts how the atoms share the space.", "Our own script averages the atoms' charges, and gives any maximum of the density on a bond between two like atoms of a non-metal or metalloid to those atoms.", "Electrons between the atoms, as in an electride, count as an atom's unless the density has a maximum there.", "The values leave out spin–orbit coupling."], "structure": {"cell": {"a": 3.659, "b": 5.501, "c": 8.225}, "sites": [["Mg", "4i", 0, 0, 0.2955], ["Ir", "4g", 0, 0.2619, 0], ["Si", "2b", 0, 0.5, 0.5]], "relaxed_in": "r²SCAN", "starting_structure": "a calculated one from the Alexandria database"}, "values": {"mean_charges_e": {"Mg": 1.62, "Ir": -2.29, "Si": 1.35}, "mean_basin_volumes_Å3": {"Mg": 5.9, "Ir": 29.8, "Si": 11.4}}, "ground_state": {"method": "r²SCAN", "program": "our DFT code", "energy_above_hull_meV_per_atom": 12, "magnetic_order": "none"}, "notes_on_the_results": {"notes": ["The remaining notes are on the crystal's structure and ground state.", "The crystal lies 12 meV per atom above another structure of this formula, one from our own calculations in space group C2/m."]}, "run_times": {"this_property": ["Our DFT code, r²SCAN single point with Bader charges (5 atoms, 1,080 k-points): 24 s on 4 vCPUs (AMD EPYC)."]}}